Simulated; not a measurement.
{"material": "amorphous SiO₂/largely crystalline HfO₂ with an oxide layer of 75% Lu and 25% La", "family": "dipole layers between amorphous silica and largely crystalline hafnia", "design": {"dopant": "La", "codopant": "Lu", "share": 75}, "added_cations_1e14_per_cm2": {"La": 1.81, "Lu": 5.44}, "method": "Learned potentials made this structure. NEP89 quenched the two films, and PET-MAD relaxed them, and then, with every mass set to 25 u, melted the middle of the stack at 5000 K, held it at 3200 K for 4.5 ps, cooled it to 1400 K in 9 ps and then to 100 K, and relaxed it. r²SCAN at 500 eV (PAW, Γ point, dipole correction) then relaxed it for up to 12 steps, towards 0.12 eV/Å. Atoms tagged 0 stayed where the potentials put them, and those tagged 2 moved as one body. The undoped stacks' and crystalline oxides' values were calculated beforehand in the DFT code, with the same PAW files. A threshold shift is the vacuum step of a blank, which is the same stack with a layer of HfO₂, less this stack's.", "check_against_measurements": "This method missed its check: for six elements, differences between mean shifts were 0.32 V off, where 0.25 was allowed and predicting no change gives 0.44. That supports a large change's direction, and not its size. The other quantities are unchecked. No measured shift was compared for Lu.", "limits": "There is no silicon channel, gate metal or fixed charge, and the layer was put at the interface by hand. The potentials have no explicit long-range electrostatics. PET-MAD's energies favour large dipoles more than r²SCAN's do, so it probably exaggerates differences between layers. The slab's free faces can set its gap. The melt's height is fixed by an assumed volume for each oxide, which the added thickness mostly repeats.", "note": "This is one small glass. Its step scatters from glass to glass by 0.6 to 1.2 V, depending on the layer, so only the mean of many is a prediction. A state's shares are as the DFT code divides it among the atoms, and another division would give other shares.", "zero_of_the_shifts": "The blank only adds HfO₂ to HfO₂, which should shift nothing, yet its vacuum step lies 0.26 ± 0.05 V from that of the stack with no layer, for an unknown cause. So the zero of these shifts is unsure by about that much, and those from the blank were mostly more negative than the measured ones.", "threshold_shift_of_all_cells_V": {"mean": -0.294, "standard_error": 0.073, "cells": 128, "mean_from_the_stack_with_no_layer": -0.029}, "r2SCAN": {"vacuum_step_hafnia_less_silica_eV": -1.04, "slab_gap_eV": 3.603, "highest_filled_state_shares": {"O": 0.91, "Si": 0.0, "Hf": 0.02, "La": 0.01, "Lu": 0.05}, "lowest_empty_state_shares": {"O": 0.42, "Si": 0.0, "Hf": 0.53, "La": 0.05, "Lu": 0.0}, "threshold_shift_V": -0.6, "largest_force_left_eV_per_angstrom": 0.11, "dopants": {"La": {"effective_coordination_number": 5.72, "oxygen_bond_angstrom": 2.474, "share_of_its_oxygens_on_Si": 0.17, "share_of_its_oxygens_on_Hf": 0.83}, "Lu": {"effective_coordination_number": 4.94, "oxygen_bond_angstrom": 2.18, "share_of_its_oxygens_on_Si": 0.52, "share_of_its_oxygens_on_Hf": 0.57}}, "Si_O_Si_bridges": 41, "oxygens_on_one_Si": 14, "O_O_bonds": 0}, "HSE06_on_that_structure": {"vacuum_step_hafnia_less_silica_eV": -1.183, "slab_gap_eV": 4.649}, "structure_from_the_learned_potentials": {"cell_angstrom": [10.5, 10.5, 29.0], "elements": "O O Si O Si O Si O O O O Si O Si O O Si O O O O O O Si O O O O Si O O O Si Si Si O O Si O O Si O Si O O Si Si O O Si O Si Si O Si Si O O O O O O O O O O O Si O O Si Si O O Hf Hf O O O Hf Hf O O O O Hf Hf O Hf O Hf Hf O O O O O O O Hf Hf O O O O O O O O O Hf Hf O O O Hf Hf O O Hf O Hf O O O O Hf O Hf Hf O Hf Hf O O O O O Hf O Hf O O O La Lu Lu Lu O O Lu O O O O Lu La O O O Lu O O O", "tags": "00001100111011010101000000110000100001011011001110101111010001100100101011122122111212212221211121221111211112211212122221222111222112221212122111111111111111111111", "positions_angstrom": [[2.664, 7.051, 7.439], [5.564, 3.476, 7.91], [6.219, 0.589, 6.94], [2.446, 10.055, 8.85], [4.617, 3.509, 15.24], [5.938, 0.829, 10.481], [6.163, 3.412, 6.41], [1.375, 8.033, 5.406], [5.488, 7.75, 15.814], [6.613, 6.829, 10.069], [9.844, 8.483, 11.671], [8.824, 4.387, 7.228], [6.181, 3.197, 15.458], [8.816, 2.177, 11.908], [7.292, 1.156, 8.052], [0.375, 5.828, 11.497], [5.41, 6.345, 5.916], [4.036, 7.104, 9.79], [6.736, 7.254, 5.607], [0.231, 10.264, 9.976], [0.376, 8.959, 7.658], [8.032, 5.595, 7.908], [9.531, 3.603, 8.468], [0.558, 3.048, 8.49], [3.46, 4.846, 8.489], [6.916, 9.828, 6.206], [5.859, 0.097, 13.232], [8.184, 2.138, 10.401], [0.179, 8.973, 6.059], [4.008, 6.889, 5.222], [3.392, 2.081, 8.511], [5.607, 4.732, 5.593], [5.869, 9.198, 16.419], [7.649, 8.38, 6.398], [3.836, 6.4, 8.366], [9.908, 4.815, 6.087], [5.872, 1.86, 5.943], [9.552, 9.985, 11.033], [5.21, 6.528, 7.515], [1.143, 7.838, 9.9], [0.629, 4.168, 11.366], [7.77, 8.082, 8.008], [5.251, 7.336, 10.872], [9.199, 6.775, 9.799], [9.162, 8.438, 5.76], [3.307, 0.58, 7.888], [7.81, 6.801, 8.977], [9.59, 0.714, 12.092], [1.744, 3.948, 12.5], [0.934, 4.253, 5.982], [7.22, 9.955, 16.0], [4.21, 3.451, 8.774], [7.364, 0.92, 9.703], [3.768, 0.656, 11.963], [1.086, 9.247, 9.062], [5.246, 10.468, 11.698], [0.987, 2.714, 5.36], [4.493, 3.473, 10.356], [1.383, 4.032, 7.511], [1.86, 5.415, 5.349], [4.829, 0.07, 7.636], [1.09, 3.352, 10.017], [9.771, 3.515, 11.943], [2.594, 0.757, 6.433], [7.766, 3.491, 6.428], [7.841, 2.35, 13.123], [0.278, 0.039, 5.553], [2.464, 6.873, 5.819], [8.161, 10.053, 10.18], [0.528, 1.597, 7.742], [10.394, 7.224, 10.745], [1.073, 1.298, 6.212], [5.716, 1.643, 18.198], [9.324, 8.53, 17.687], [3.217, 6.132, 19.774], [2.48, 8.652, 23.357], [1.01, 8.654, 21.963], [9.928, 10.255, 15.434], [8.98, 8.663, 21.756], [2.482, 1.65, 23.356], [1.725, 2.132, 16.554], [9.235, 4.79, 15.387], [10.206, 6.816, 20.093], [1.334, 10.403, 23.778], [7.379, 6.196, 16.679], [2.481, 5.148, 23.354], [10.398, 3.401, 22.241], [5.248, 3.161, 20.223], [7.735, 5.153, 23.341], [3.779, 6.9, 23.727], [5.144, 6.902, 22.251], [9.0, 0.131, 17.012], [3.778, 10.401, 23.732], [10.474, 3.386, 20.152], [5.652, 10.276, 20.198], [0.085, 1.544, 17.714], [8.981, 1.652, 21.759], [0.916, 6.86, 17.283], [1.013, 5.15, 21.958], [5.142, 10.402, 22.254], [8.821, 5.255, 19.681], [4.976, 6.607, 12.267], [0.287, 10.289, 20.036], [3.18, 8.853, 14.039], [3.726, 8.656, 21.771], [1.69, 9.485, 17.671], [3.779, 6.795, 17.765], [4.225, 2.671, 13.902], [3.744, 2.762, 16.453], [6.256, 8.653, 21.958], [5.145, 3.401, 22.251], [2.427, 5.628, 16.666], [2.582, 1.743, 18.605], [6.258, 1.65, 21.964], [2.774, 4.553, 18.582], [10.4, 6.902, 22.24], [7.169, 8.932, 19.832], [9.031, 6.905, 23.709], [6.588, 10.4, 23.776], [7.733, 8.653, 23.343], [8.984, 5.154, 21.756], [0.486, 8.366, 18.908], [1.334, 3.402, 23.778], [9.03, 10.405, 23.719], [3.73, 1.649, 21.77], [5.59, 4.584, 17.881], [6.854, 1.788, 19.758], [5.28, 8.942, 11.175], [7.736, 1.651, 23.347], [10.396, 10.405, 22.244], [3.778, 3.397, 23.727], [9.335, 6.581, 16.5], [0.778, 1.687, 19.571], [6.258, 5.153, 21.957], [6.589, 3.405, 23.772], [1.337, 6.899, 23.772], [7.832, 3.442, 19.232], [9.029, 3.404, 23.712], [5.872, 6.548, 17.886], [3.73, 5.148, 21.771], [4.359, 3.096, 18.459], [1.012, 1.653, 21.962], [6.59, 6.904, 23.771], [5.011, 6.867, 20.047], [3.668, 9.654, 18.701], [0.386, 5.185, 14.198], [7.049, 1.362, 14.687], [7.801, 3.894, 16.82], [8.258, 1.866, 16.391], [10.118, 7.14, 14.762], [3.833, 0.285, 14.267], [4.198, 5.063, 15.357], [2.268, 7.802, 19.706], [9.488, 5.087, 17.894], [7.476, 6.841, 19.386], [3.482, 2.776, 11.938], [1.176, 8.838, 15.299], [4.589, 10.19, 16.319], [1.368, 3.991, 15.903], [2.156, 6.441, 14.849], [4.219, 7.014, 14.173], [8.04, 0.092, 19.181], [6.03, 8.755, 18.069], [1.992, 0.895, 15.141]]}, "structure_after_r2SCAN": {"cell_angstrom": [10.5, 10.5, 29.0], "elements": "O O Si O Si O Si O O O O Si O Si O O Si O O O O O O Si O O O O Si O O O Si Si Si O O Si O O Si O Si O O Si Si O O Si O Si Si O Si Si O O O O O O O O O O O Si O O Si Si O O Hf Hf O O O Hf Hf O O O O Hf Hf O Hf O Hf Hf O O O O O O O Hf Hf O O O O O O O O O Hf Hf O O O Hf Hf O O Hf O Hf O O O O Hf O Hf Hf O Hf Hf O O O O O Hf O Hf O O O La Lu Lu Lu O O Lu O O O O Lu La O O O Lu O O O", "tags": "00001100111011010101000000110000100001011011001110101111010001100100101011122122111212212221211121221111211112211212122221222111222112221212122111111111111111111111", "positions_angstrom": [[2.664, 7.051, 7.439], [5.564, 3.476, 7.91], [6.219, 0.589, 6.94], [2.446, 10.055, 8.85], [4.549, 3.241, 15.064], [5.948, 0.802, 10.431], [6.163, 3.412, 6.41], [1.375, 8.033, 5.406], [5.437, 7.483, 15.635], [6.614, 6.711, 10.017], [9.881, 8.478, 11.666], [8.824, 4.387, 7.228], [6.104, 2.9, 15.292], [8.818, 2.173, 11.872], [7.292, 1.156, 8.052], [0.41, 5.795, 11.411], [5.41, 6.345, 5.916], [4.017, 7.11, 9.777], [6.736, 7.254, 5.607], [0.247, 10.265, 9.971], [0.376, 8.959, 7.658], [8.032, 5.595, 7.908], [9.531, 3.603, 8.468], [0.558, 3.048, 8.49], [3.46, 4.846, 8.489], [6.916, 9.828, 6.206], [5.834, -0.042, 13.117], [8.215, 2.128, 10.358], [0.179, 8.973, 6.059], [4.008, 6.889, 5.222], [3.392, 2.081, 8.511], [5.607, 4.732, 5.593], [5.828, 8.925, 16.242], [7.649, 8.38, 6.398], [3.836, 6.4, 8.366], [9.908, 4.815, 6.087], [5.872, 1.86, 5.943], [9.574, 9.979, 11.032], [5.21, 6.528, 7.515], [1.162, 7.833, 9.88], [0.643, 4.149, 11.32], [7.77, 8.082, 8.008], [5.281, 7.257, 10.813], [9.208, 6.797, 9.792], [9.162, 8.438, 5.76], [3.307, 0.58, 7.888], [7.827, 6.794, 8.967], [9.632, 0.732, 12.065], [1.759, 3.874, 12.432], [0.934, 4.253, 5.982], [7.183, 9.666, 15.823], [4.21, 3.451, 8.774], [7.389, 0.9, 9.688], [3.738, 0.438, 11.805], [1.091, 9.244, 9.059], [5.258, 10.358, 11.581], [0.987, 2.714, 5.36], [4.497, 3.451, 10.352], [1.383, 4.032, 7.511], [1.86, 5.415, 5.349], [4.829, 0.07, 7.636], [1.104, 3.282, 10.008], [9.784, 3.515, 11.94], [2.594, 0.757, 6.433], [7.766, 3.491, 6.428], [7.791, 2.293, 13.041], [0.278, 0.039, 5.553], [2.464, 6.873, 5.819], [8.183, 10.04, 10.183], [0.528, 1.597, 7.742], [10.416, 7.221, 10.726], [1.073, 1.298, 6.212], [5.639, 1.323, 18.005], [9.257, 8.241, 17.533], [3.185, 5.838, 19.58], [2.453, 8.327, 23.152], [0.982, 8.33, 21.758], [9.853, 9.987, 15.243], [8.953, 8.338, 21.551], [2.455, 1.325, 23.151], [1.668, 1.849, 16.377], [9.174, 4.493, 15.249], [10.178, 6.491, 19.898], [1.307, 10.078, 23.572], [7.297, 5.899, 16.466], [2.454, 4.823, 23.149], [10.37, 3.076, 22.036], [5.201, 2.842, 20.025], [7.707, 4.829, 23.136], [3.752, 6.576, 23.522], [5.117, 6.578, 22.046], [8.958, -0.163, 16.844], [3.75, 10.076, 23.527], [10.439, 3.075, 19.951], [5.612, 9.961, 20.003], [0.045, 1.22, 17.523], [8.954, 1.328, 21.554], [0.835, 6.562, 17.109], [0.985, 4.826, 21.753], [5.114, 10.077, 22.048], [8.776, 4.937, 19.491], [4.996, 6.495, 12.175], [0.263, 9.961, 19.841], [3.142, 8.608, 13.866], [3.699, 8.331, 21.566], [1.638, 9.18, 17.468], [3.723, 6.494, 17.578], [4.116, 2.452, 13.715], [3.686, 2.469, 16.265], [6.229, 8.329, 21.752], [5.118, 3.076, 22.045], [2.354, 5.345, 16.504], [2.532, 1.443, 18.418], [6.231, 1.326, 21.759], [2.731, 4.257, 18.401], [10.372, 6.578, 22.034], [7.127, 8.604, 19.63], [9.004, 6.581, 23.504], [6.561, 10.075, 23.57], [7.706, 8.329, 23.137], [8.957, 4.83, 21.551], [0.445, 8.05, 18.722], [1.307, 3.078, 23.572], [9.002, 10.08, 23.514], [3.703, 1.324, 21.565], [5.543, 4.29, 17.715], [6.792, 1.461, 19.55], [5.412, 8.855, 11.046], [7.708, 1.326, 23.142], [10.369, 10.08, 22.039], [3.751, 3.073, 23.521], [9.245, 6.306, 16.338], [0.727, 1.37, 19.371], [6.231, 4.829, 21.751], [6.562, 3.081, 23.567], [1.309, 6.575, 23.567], [7.775, 3.125, 19.043], [9.002, 3.079, 23.507], [5.81, 6.254, 17.682], [3.703, 4.824, 21.565], [4.309, 2.797, 18.27], [0.985, 1.329, 21.757], [6.563, 6.579, 23.565], [4.978, 6.576, 19.849], [3.62, 9.371, 18.503], [0.311, 4.918, 14.076], [7.066, 1.119, 14.532], [7.723, 3.606, 16.678], [8.195, 1.583, 16.286], [10.015, 6.858, 14.598], [3.774, 0.042, 14.12], [4.151, 4.796, 15.215], [2.235, 7.506, 19.502], [9.421, 4.792, 17.71], [7.44, 6.529, 19.171], [3.375, 2.563, 11.765], [1.102, 8.552, 15.101], [4.554, 9.918, 16.131], [1.321, 3.705, 15.733], [2.085, 6.188, 14.704], [4.146, 6.75, 14.042], [7.994, -0.224, 19.004], [5.988, 8.462, 17.876], [1.923, 0.617, 14.964]]}, "run_times": ["melt and quench of 2 cells with the learned potential PET-MAD, 64 runs (164 atoms): 2,063 to 4,478 s each on 4 vCPUs (AMD EPYC, Intel Xeon).", "r²SCAN relaxation, 128 runs (164 atoms): 134 to 1,118 s each on 16 vCPUs (AMD EPYC, Intel Xeon).", "HSE06 single point, 4 runs (164 atoms): 460 to 933 s each on 16 vCPUs (AMD EPYC, Intel Xeon)."]}